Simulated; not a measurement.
{"formula": "Eu2O3", "space_group": "P-3m1", "property": "electronic permittivity and Born charges", "method": {"name": "HSE06 perturbation theory, with the ions held, on the structure from r²SCAN, in its magnetic order", "program": "dft", "known_error": "In our tests of HSE06 on 15 magnetic insulators, beside four in which it gave no value or didn't finish, the electronic permittivity was typically 6% from the measured one, and no crystal's mean error was much over 10%, except in two compounds of Eu, whose values were 20 and 51% too high."}, "notes": ["The indices and the reflectance, at normal incidence, hold well below the gap and above the vibrations, and the polarisability is by Clausius and Mossotti's relation. A single permittivity is a mean over directions, and the single index and the reflectance follow from the mean electronic permittivity. The principal indices are listed lowest first, and the birefringence is their spread.", "Tensors have x along a and y in the plane of a and b, and a Born tensor is that of the atom at its site's listed position, with a row for each direction of the field. An element's sites are numbered in the structure's order.", "The structure's stability wasn't tested in HSE06.", "The remaining notes are on the crystal's structure and ground state.", "A real form can lie above another if it is made at high pressure or temperature. DFT can also misrank two forms, as r²SCAN puts rutile above anatase, and hcp Co above bcc.", "r²SCAN puts Eu's filled 4f levels too high, which narrows the gap of a compound of divalent Eu or closes it, and its volume can be 5% too small. It also binds trivalent Eu too weakly, by about 0.6 eV for each Eu atom beyond its usual error, in our test against measurement.", "Beside the open 4f shell of trivalent Ce, Eu or Yb, the gap in r²SCAN usually opens at the 4f levels, and was 4 to 8 times too narrow in our tests on five oxides.", "r²SCAN can choose the wrong magnetic order, or give one to a crystal that really has none."], "caution": "Some of these results are doubtful; see the notes after them.", "structure": {"cell": {"a": 3.765, "c": 5.84}, "sites": [["Eu", "2d", "1/3", "2/3", 0.2438], ["O", "1a", 0, 0, 0], ["O", "2d", "1/3", "2/3", 0.6494]], "relaxed_in": "r²SCAN", "starting_structure": "a calculated one from the Materials Project"}, "values": {"electronic_permittivity": 4.34, "refractive_index": 2.08, "principal_refractive_indices": [2.063, 2.092, 2.092], "birefringence": 0.029, "reflectance_below_the_gap": 0.123, "electronic_polarisability_Å3_per_formula_unit": 9.01, "electronic_permittivity_tensor": [[4.38, 0, 0], [0, 4.38, 0], [0, 0, 4.26]], "born_charges_e": [{"site": "Eu", "mean": 3.86, "tensor": [[3.97, 0, 0], [0, 3.97, 0], [0, 0, 3.63]]}, {"site": "O1", "mean": -2.54, "tensor": [[-2.6, 0, 0], [0, -2.6, 0], [0, 0, -2.43]]}, {"site": "O2", "mean": -2.59, "tensor": [[-2.67, 0, 0], [0, -2.67, 0], [0, 0, -2.41]]}]}, "measured": ["Measured on Eu2O3 (Ia-3): electronic permittivity 4.4 (from n squared).", "Measured on Eu2O3 (Ia-3): electronic permittivity 4.45 (square of refractive index).", "Measured on Eu2O3 (B, C2/m): refractive index 2.07 (at 589 nm).", "Measured on Eu2O3 (C2/m): refractive index 2.07 (at 589 nm, 7-coordinate polymorph)."], "ground_state": {"method": "r²SCAN", "program": "dft", "energy_above_hull_meV_per_atom": 26, "magnetic_order": "ferromagnetic"}, "notes_on_the_results": {"notes": ["Where the gap without exact exchange is narrow or closed, as it is here, HSE06's electronic permittivity can be far off.", "The remaining notes are on the crystal's structure and ground state.", "The crystal lies 26 meV per atom above another structure of this formula, a measured one (COD 2300536) in space group Ia-3.", "Its Eu has a moment of about 6 μB, which marks it as trivalent, or nearly so. The real trivalent ion has no moment in its ground state, since its orbital moment, which is left out here, cancels its spin. r²SCAN also puts its one empty majority-spin 4f level at or just above the Fermi level, which closes any real gap or makes it far too narrow."]}, "run_times": {"this_property": ["HSE06 single point (5 atoms, 144 k-points, spin-polarised): 17 s on 16 vCPUs (Intel Xeon).", "HSE06 DFPT permittivity and Born charges with their ground state (5 atoms, 144 k-points, further k-points of its own for the field's response, spin-polarised): 1.9 min on 16 vCPUs (AMD EPYC).", "Together these used 34 vCPU-minutes."]}}